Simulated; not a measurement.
{"formula": "C9H4Br3N", "space_group": "P2_1/c", "property": "refractive index and optical absorption", "method": {"name": "r²SCAN+rVV10 by independent particles, moved to HSE06's gap, without excitons, local fields, phonons or spin–orbit coupling", "program": "dft", "known_error": "In our tests on three crystals of molecules or rare-gas atoms the refractive index was 6 to 9% too high, partly because their relaxed cells are denser than the measured ones."}, "notes": ["Local fields, which are strong in a molecule or a molecular ion, would lower the index most along its bonds, and can halve the birefringence.", "The onsets rest on HSE06's gap, which is too narrow in such crystals, and leave out excitons, which lower a real edge and so take back much of that error, or reverse it. In our two tests, that gap lay 0.3 and 0.4 eV above the measured edge of absorption.", "Coordinates of k are in the reciprocal axes of the conventional cell.", "The remaining notes are on the crystal's structure and ground state.", "In a crystal of molecules, the gap in r²SCAN+rVV10 was typically 35 to 45% narrower than by G₀W₀ in our tests."], "structure": {"cell": {"a": 3.882, "b": 12.164, "c": 19.736, "beta": 97.87}, "sites": [["C", "4e", -0.0027, 0.0411, 0.1956], ["C", "4e", 0.0283, 0.0806, 0.9028], ["C", "4e", 0.0997, 0.52, 0.3726], ["C", "4e", 0.1549, 0.6595, 0.6367], ["C", "4e", 0.1914, 0.5393, 0.7359], ["C", "4e", 0.2796, 0.6414, 0.7067], ["C", "4e", 0.3107, 0.5207, 0.8058], ["C", "4e", 0.409, 0.1976, 0.6923], ["C", "4e", 0.4893, 0.1001, 0.6591], ["H", "4e", 0.0673, 0.6176, 0.2809], ["H", "4e", 0.1153, 0.095, 0.9565], ["H", "4e", 0.2464, 0.0556, 0.3295], ["H", "4e", 0.2459, 0.259, 0.6638], ["N", "4e", 0.4774, 0.7183, 0.7433], ["Br", "4e", 0.2448, 0.7052, 0.0957], ["Br", "4e", 0.3223, 0.6307, 0.4304], ["Br", "4e", 0.31, 0.0833, 0.5657]], "relaxed_in": "r²SCAN+rVV10", "starting_structure": "a measured one from the Crystallography Open Database"}, "values": {"refractive_index_at_long_wavelengths": 1.97, "electronic_permittivity": 3.9, "refractive_index_at_589_nm": 2.06, "refractive_index_at_589_nm_by_polarisation": {"at 19° from a": 1.71, "along b": 2.08, "at 27° from c": 2.35}, "birefringence_at_long_wavelengths": 0.539, "birefringence_at_589_nm": 0.638, "abbe_number": 14, "onset_of_direct_absorption_at_1_per_μm_eV": 3.61, "onset_above_band_gap_eV": 0.0, "onset_of_direct_absorption_at_10_per_μm_eV": 3.64, "direct_absorption_at_589_nm_per_μm": 0, "efficiency_of_an_ideal_solar_cell_0.5_μm_thick_by_direct_absorption_percent": 0.9}, "ground_state": {"method": "r²SCAN+rVV10", "program": "dft", "energy_above_hull_meV_per_atom": 302, "magnetic_order": "none"}, "notes_on_the_results": {"notes": ["Every transition is moved up by 0.70 eV, which makes the least direct gap 3.61 eV, as in HSE06. That is also its band gap.", "The transition across r²SCAN+rVV10's least direct gap, at a point near k = (0, 0.22, 0), is weak: its Kane energy 2|p|²/m is 0.52 eV, as a mean over polarisations. Several states lie at each end, and the Kane energy is summed over those at one end. The first transition at that point whose mean Kane energy is 1 eV or more lies 0.45 eV higher. But absorption is strong just above that gap, so the transition across the least direct gap doesn't describe the edge.", "The polarisations' onsets lie close together: their spread, from where one reaches 1 per μm to where all do, is 0.07 eV.", "Up to 11 eV, the mean ε₂, smoothed by 0.1 eV, has 6 peaks, of which the lowest in energy and the most prominent are 4.5 at 4.1 eV, 6.7 at 4.8 eV, 3.3 at 5.3 eV and 3.2 at 8.9 eV.", "The remaining notes are on the crystal's structure and ground state.", "Its volume ends 5% smaller than in the measured structure from which it began. The calculation leaves out thermal and zero-point expansion."]}, "run_times": {"this_property": ["HSE06 single point with band energies (68 atoms, 6 k-points, bands at 8 k-points): 58 s on 32 vCPUs (Intel Xeon).", "r²SCAN+rVV10 single point with independent-particle optics (68 atoms, 24 k-points, 330 bands, k·p interpolation between the k-points): 49 s on 16 vCPUs (AMD EPYC).", "r²SCAN+rVV10 single point with independent-particle optics (68 atoms, 24 k-points, 1 k-point for the optics, 105 empty bands): 45 s on 16 vCPUs (Intel Xeon).", "Together these used 56 vCPU-minutes."]}}